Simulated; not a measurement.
{"formula": "YGa", "space_group": "Pm-3m", "property": "relaxed structure and formation energy", "method": {"name": "r²SCAN", "program": "dft", "known_error": "On alloys and other crystals with few anions or none in our tests, it missed measured formation enthalpies by 0.05 eV per atom and volumes by 1.5% on average. Its competing phases and elements may have used any of our builds. Put on one zero, their energies agreed within 0.13 meV per atom in nine of ten, but about one magnetic run in fifty ended in another state."}, "notes": ["A learned potential took the relaxation's first steps, and DFT finished it. No distortion of lower symmetry was looked for, except any that an order of spins or orbitals brings, so the crystal may be unstable against one.", "The hull is built from a list of measured and predicted phases of these elements, in the same method. Most of those were relaxed by a learned potential and then loosely by DFT, which in a few left the potential's cell as it was.", "In our tests the cohesive energies of 22 transition metals missed by 0.4 eV per atom on average, and a compound carries its elements' errors in proportion.", "The states at the Fermi level are averaged over about 0.1 eV.", "The formation energy is relative to hcp Y (ferromagnetic in r²SCAN, unlike the real metal; the moments lower that metal by about 40 meV per Y atom) and α-Ga."], "values": {"formation_energy_eV_per_atom": -0.646, "energy_above_hull_meV_per_atom": 118, "cohesive_energy_eV_per_atom": 4.13, "band_gap_eV": 0.0, "states_at_fermi_level_per_eV_per_atom": 0.38, "unenhanced_sommerfeld_coefficient_mJ_per_K2_per_mol_of_atoms": 0.9, "density_g_per_cm3": 5.81, "volume_Å3_per_atom": 22.67, "magnetic_order": "none", "dimensions_of_bonding": 3, "is_polar": false, "nearest_neighbours_Å": {"Y–Ga": 3.09}, "neighbours": {"Y": "8 Ga at 3.09 Å and 6 Y at 3.57 Å", "Ga": "8 Y at 3.09 Å [cube]"}, "shortest_distances_of_other_pairs_Å": {"Ga–Ga": 3.57}, "lowest_mixture_of_other_formulas": [{"formula": "Y5Ga6", "space_group": "Cmmm", "share_of_atoms": 0.688, "formation_energy_eV_per_atom": -0.765, "structure_is_by_analogy": true}, {"formula": "Y3Ga2", "space_group": "I4/mcm", "share_of_atoms": 0.312, "formation_energy_eV_per_atom": -0.653, "structure_is_from": "the Materials Project"}], "energy_above_that_mixture_meV_per_atom": 84}, "measured": ["Measured on YGa (Cmcm): formation enthalpy -140 kJ/mol (powder, high-temperature direct synthesis calorimetry).", "Measured on YGa (Cmcm): volume 23.79 Å³/atom (diffraction)."], "structure": {"cell": {"a": 3.566}, "sites": [["Y", "1a", 0, 0, 0], ["Ga", "1b", 0.5, 0.5, 0.5]], "relaxed_in": "r²SCAN", "before_relaxation": {"source": "a calculated one from the Alexandria database", "space_group": "Pm-3m", "cell": {"a": 3.581}, "sites": [["Y", "1a", 0, 0, 0], ["Ga", "1b", 0.5, 0.5, 0.5]]}}, "notes_on_the_results": {"notes": ["The crystal lies 118 meV per atom above another structure of this formula, a measured one (COD 2310244) in space group Cmcm. That structure has a formation energy of −0.764 eV per atom and 23.9 Å³ per atom, and is listed with 4 atoms in its primitive cell. On its own mesh of k-points, that structure's gap is zero in r²SCAN.", "The relaxed crystal is itself among the listed phases, one built by analogy with a form of YAl.", "No lower state came from starting with parallel spins."]}, "run_times": {"relaxation_and_ground_state": ["The learned potential PET-MAD, first guess at the structure, which DFT may not use (2 atoms): 14 s on 4 vCPUs (AMD EPYC).", "r²SCAN single point, 4 runs (2 atoms): from 6 s (256 k-points, spin-polarised) to 9 s (1,372 k-points, spin-polarised, light settings) on 4 vCPUs (Intel Xeon), summing to 29 s.", "r²SCAN relaxation, 2 runs (2 atoms, 4 steps): 9 s (2,048 k-points) and 16 s (4,394 k-points) on 4 vCPUs (Intel Xeon).", "r²SCAN single point with band energies (2 atoms, 11×11×11 k-mesh, bands at 176 k-points): 7 s on 4 vCPUs (Intel Xeon).", "Together these used 5.0 vCPU-minutes."]}}